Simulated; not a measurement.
{"formula": "Zr2V3Pt", "space_group": "P6_3/mmc", "property": "relaxed structure and formation energy", "method": {"name": "r²SCAN", "program": "dft", "known_error": "On magnetic metals in our tests, it missed measured formation enthalpies by 0.08 eV per atom and volumes by 2% on average. Its competing phases and elements may have used any of our builds. Put on one zero, their energies agreed within 0.13 meV per atom in nine of ten, but about one magnetic run in fifty ended in another state."}, "notes": ["A learned potential took the relaxation's first steps, and DFT finished it. No distortion of lower symmetry was looked for, except any that an order of spins or orbitals brings, so the crystal may be unstable against one.", "The values with spin–orbit coupling rest on a further run, with no atom moved and the spins started along c. All the others leave it out.", "The hull is built from a list of measured and predicted phases of these elements, in the same method. Most of those were relaxed by a learned potential and then loosely by DFT, which in a few left the potential's cell as it was.", "In our tests the cohesive energies of 22 transition metals missed by 0.4 eV per atom on average, and a compound carries its elements' errors in proportion.", "The states at the Fermi level are averaged over about 0.1 eV.", "The formation energy is relative to ω-Zr (lower in r²SCAN than its usual form), bcc V and fcc Pt.", "Our list of phases has no other structure of this formula, so none was compared."], "caution": "Some of these results are doubtful; see the notes after them.", "values": {"formation_energy_eV_per_atom": -0.458, "energy_above_hull_meV_per_atom": 0, "cohesive_energy_eV_per_atom": 5.64, "band_gap_eV": 0.0, "states_at_fermi_level_per_eV_per_atom": 0.71, "unenhanced_sommerfeld_coefficient_mJ_per_K2_per_mol_of_atoms": 1.68, "density_g_per_cm3": 8.81, "volume_Å3_per_atom": 16.65, "magnetic_order": "antiferromagnetic", "kind_of_order_is_decided_in_this_method": true, "net_moment_μB_per_formula_unit": 0.0, "formation_energy_with_spin_orbit_eV_per_atom": -0.465, "band_gap_with_spin_orbit_eV": 0.0, "states_at_fermi_level_with_spin_orbit_per_eV_per_atom": 0.72, "dimensions_of_bonding": 3, "is_polar": false, "nearest_neighbours_Å": {"V–V": 2.48, "V–Pt": 2.67, "Zr–Pt": 3.01}, "neighbours": {"Zr": "3 Pt at 3.01 Å, 9 V at 3.06 Å and 4 Zr (3 at 3.14 and 1 at 3.33 Å)", "V": "4 V (2 at 2.48 and 2 at 2.66 Å), 2 Pt at 2.67 Å and 6 Zr at 3.06 Å [icosahedron]", "Pt": "6 V at 2.67 Å and 6 Zr at 3.01 Å [icosahedron]"}, "lowest_mixture_of_other_formulas": [{"formula": "Zr2Pt", "space_group": "I4/mcm", "share_of_atoms": 0.5, "formation_energy_eV_per_atom": -0.825, "structure_is_by_analogy": true}, {"formula": "V", "share_of_atoms": 0.5}], "energy_above_that_mixture_meV_per_atom": -45}, "structure": {"cell": {"a": 5.134, "c": 8.753}, "sites": [["Zr", "4f", "1/3", "2/3", 0.0596], ["V", "6h", 0.8274, 0.6548, 0.25], ["Pt", "2a", 0, 0, 0]], "relaxed_in": "r²SCAN", "before_relaxation": {"source": "a guess, made by putting other elements into another crystal's structure, and relaxing or resizing it with learned potentials", "space_group": "P6_3/mmc", "cell": {"a": 5.107, "c": 8.79}, "sites": [["Zr", "4f", "1/3", "2/3", 0.062], ["V", "6h", 0.8241, 0.6482, 0.25], ["Pt", "2a", 0, 0, 0]]}}, "notes_on_the_results": {"notes": ["The relaxed crystal is itself among the listed phases, one built by analogy with a form of Zr₂V₃Ru.", "DFT often gives a metal weak moments that the real one lacks, so this one's may not be real."]}, "run_times": {"relaxation_and_ground_state": ["The learned potential PET-OMat, first guess at the structure, which DFT may not use (12 atoms): 7 s on 4 vCPUs (Intel Xeon).", "r²SCAN single point, 12 runs (12 atoms): from 9 s (196 k-points, light settings) to 1.7 min (196 k-points, spin-polarised, light settings) on 4 vCPUs (AMD EPYC), summing to 8.6 min.", "r²SCAN single point, 5 runs (spin-polarised): from 17 s (24 atoms, 98 k-points, light settings) to 1.7 min (24 atoms, 300 k-points) on 16 vCPUs (AMD EPYC), summing to 4.0 min.", "r²SCAN relaxation, 3 runs: from 15 s (12 atoms, 320 k-points, 5 steps) to 52 s (24 atoms, 90 k-points, spin-polarised, 5 steps) on 16 vCPUs (AMD EPYC), summing to 82 s.", "r²SCAN single point with band energies (24 atoms, 300 k-points, bands at 135 k-points, spin-polarised): 2.1 min on 16 vCPUs (AMD EPYC).", "r²SCAN single point with density of states (24 atoms, 54 k-points, 432-point k-mesh for the density of states, spin-polarised): 51 s on 16 vCPUs (AMD EPYC).", "r²SCAN+SOC single point with density of states (24 atoms, 54 k-points, 432-point k-mesh for the density of states): 2.7 min on 16 vCPUs (AMD EPYC).", "Together these used 3.5 vCPU-hours."]}}